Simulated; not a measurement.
{"formula": "CrZrF6", "space_group": "I4/mmm", "property": "relaxed structure and formation energy", "method": {"name": "r²SCAN+U (U = 1 eV on Cr)", "program": "dft", "known_error": "On oxides and halides with a U in our tests, it missed measured formation enthalpies by 0.03 eV per atom and volumes by 1% on average. Its competing phases and elements may have used any of our builds. Put on one zero, their energies agreed within 0.13 meV per atom in nine of ten, but about one magnetic run in fifty ended in another state."}, "notes": ["A learned potential took the relaxation's first steps, and DFT finished it. No distortion of lower symmetry was looked for, except any that an order of spins or orbitals brings, so the crystal may be unstable against one.", "The hull is built from a list of measured and predicted phases of these elements, in the same method. Most of those were relaxed by a learned potential and then loosely by DFT, which in a few left the potential's cell as it was.", "The energies of the metals with a U, and of O₂, F₂ and Cl₂, each have a shift that is fitted to measured formation enthalpies.", "In our tests on fluorides of Cr and Co, the method favoured the metal's higher valence by about 0.2 eV per metal atom, which bears on the energy above the hull.", "A label such as F1 counts that element's sites, in the structure's order.", "The formation energy is relative to Cr's fitted energy, ω-Zr (not its usual form) and F₂'s fitted energy.", "The relaxed crystal is itself among the listed phases, one from the Materials Project.", "Its gap is called direct or indirect in the zone of the magnetic cell, which is twice as large as the crystal's primitive cell and folds its bands.", "In our tests on five chlorides and bromides, the gap in r²SCAN with a U was up to 1.5 eV too narrow. We have tested no fluoride, whose gap may be several eV too narrow.", "r²SCAN+U can choose the wrong magnetic order, or give one to a crystal that really has none."], "caution": "Some of these results are doubtful; see the notes after them.", "values": {"formation_energy_eV_per_atom": -3.516, "energy_above_hull_meV_per_atom": 37, "band_gap_eV": 1.77, "gap_is_direct": false, "least_direct_gap_eV": 1.85, "density_g_per_cm3": 3.06, "volume_Å3_per_atom": 17.45, "magnetic_order": "antiferromagnetic", "kind_of_order_is_decided_in_this_method": true, "net_moment_μB_per_formula_unit": 0.0, "dimensions_of_bonding": 3, "is_polar": false, "nearest_neighbours_Å": {"Zr–F": 1.99, "Cr–F": 2.0}, "neighbours": {"Cr": "6 F (4 at 2.00 and 2 at 2.31 Å) [CrF₆ octahedron, uneven bonds]", "Zr": "6 F (2 at 1.99 and 4 at 2.03 Å) [ZrF₆ octahedron]", "F1": "1 Zr at 1.99 Å and 1 Cr at 2.31 Å (Zr–F–Cr 180°)", "F2": "1 Cr at 2.00 Å and 1 Zr at 2.03 Å (Cr–F–Zr 180°)"}, "lowest_mixture_of_other_formulas": [{"formula": "ZrF4", "space_group": "P2_1/c", "share_of_atoms": 0.625, "formation_energy_eV_per_atom": -4.062, "structure_is_from": "the Materials Project"}, {"formula": "CrF3", "space_group": "R-3c", "share_of_atoms": 0.333, "formation_energy_eV_per_atom": -3.044, "structure_is_from": "the Materials Project"}, {"formula": "Cr", "share_of_atoms": 0.042}], "energy_above_that_mixture_meV_per_atom": 37}, "structure": {"cell": {"a": 5.701, "c": 8.592}, "sites": [["Cr", "2a", 0, 0, 0], ["Zr", "2b", 0, 0, 0.5], ["F", "4e", 0, 0, 0.2689], ["F", "8h", 0.2484, 0.2484, 0]], "relaxed_in": "r²SCAN+U (U = 1 eV on Cr)", "before_relaxation": {"source": "a calculated one from the Materials Project", "space_group": "I4/mmm", "cell": {"a": 5.803, "c": 8.651}, "sites": [["Cr", "2a", 0, 0, 0], ["Zr", "2b", 0, 0, 0.5], ["F", "4e", 0, 0, 0.2668], ["F", "8h", 0.2498, 0.2498, 0]]}}, "notes_on_the_results": {"notes": ["Through its 6 F, Cr shares corners with 6 Zr. Through its 6 F, Zr shares corners with 6 Cr.", "No other structure of this formula was found to lie lower.", "The lowest calculated mixture of competing phases rests on the fitted energy of Cr, with which that metal's compounds are usually off by 0.1 eV for each of its atoms, and seldom by over 0.3. Alloys and other metal-rich compounds of Cr are left out in r²SCAN+U, and one of them might lower the mixture.", "Occupations of the d shells' natural orbitals, out of 1 for each spin, with U = 1 eV on Cr: Cr, majority 0.98 × 2, 0.97, 0.96, 0.15 and minority 0.12, 0.07, 0.04, 0.03 × 2.", "The electrons with a U may settle in several states, and this is the lowest that a search found in this cell."]}, "run_times": {"relaxation_and_ground_state": ["The learned potential PET-OMat, first guess at the structure, which DFT may not use (8 atoms): 8 s on 4 vCPUs (Intel Xeon).", "r²SCAN+U single point, 11 runs (spin-polarised): from 7 s (8 atoms, 75 k-points) to 15 s (8 atoms, 432 k-points) on 4 vCPUs (AMD EPYC), summing to 2.0 min.", "r²SCAN+U single point (16 atoms, 216 k-points, spin-polarised): 9 s on 16 vCPUs (AMD EPYC).", "r²SCAN+U search for the lowest filling of the orbitals, 2 runs (spin-polarised, light settings): 7 s (16 atoms, 8 k-points) and 10 s (8 atoms, 16 k-points) on 4 vCPUs (AMD EPYC).", "r²SCAN+U relaxation (8 atoms, 75 k-points, spin-polarised, 7 steps): 16 s on 4 vCPUs (AMD EPYC).", "r²SCAN+U single point with band energies, 2 runs (16 atoms, 216 k-points, spin-polarised): 15 s (bands at 25 k-points) and 27 s (bands at 59 k-points) on 16 vCPUs (AMD EPYC).", "Together these used 24 vCPU-minutes."]}}